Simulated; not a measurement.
{"subject": "A step of wet etching: the Y–O bond of Y(OH)₂(H₂O)–OSi(OH)₃, attacked in water by OH⁻, with 3 further water molecules", "context": "The cluster is a free molecule that stands for one site of a silicate of Y, with no lattice to hold it. A metal starts with at most four neighbours here, fewer than it has in many solids, and so may react far more easily than its film. Its levels include its uptake of water, which is taken to be fast, so they aren't like for like with a nonmetal's. It can take up only the case's own few waters, which it shares with any second metal, so it may still have too few. The etchant is met in TMAH, KOH and ammonia baths. Clusters and etchants are crossed systematically, so this needn't be a workable etch, and one step's rate isn't a film's etch rate.", "cluster_smiles": "O[Si](O)(O)[O:2][Y:1]([OH])([OH])<-[OH2]", "etchant_smiles": "[OH-:3]", "numbered_atoms": "1 is the centre, 2 leaves it, and 3 or an atom like it attacks. Protons on N, O, S and halogens are free to move, so the names are of the starting forms.", "total_charge": -1, "method": {"search": "A learned potential (OrbMol-v2), with a correction for the solvent that we fitted to DFT, searched at random for the complexes, intermediates and saddles, with protons passing directly or by way of the other molecules. It kept only paths on which the named etchant breaks the named bond, though a water may bind the centre too, and which leave the cluster's other bonds whole. So an attack by another of the molecules, on another bond or on a capping group may be faster. It also left out structures with a further bridge to a metal, which can be much lower. Most of that search ran on a quicker network that we taught to copy the potential, which then refined the lowest. A second search tried more of the waters on each metal, and other ways of sharing them and their protons, at the minima and saddles of the likelier paths, and a third did so again at those that then seemed to decide the barrier. DFT converged those that seemed clearly lower, and ωB97M-V chose among them. B3LYP-D4 binds each of a metal's ligands about 10 kJ/mol more weakly than ωB97M-V. That, and its liking for H₃O⁺, were then allowed for in choosing those forms, the paths and the side wells. All structures are closed shells, so no path by way of radicals, or of the solid's own electrons and holes, was searched.", "structures_and_vibrations": "B3LYP-D4 in PySCF, in a C-PCM continuum of water with SMD's radii (but at least 2 Å for metals), then converged the lowest candidates, followed each saddle downhill to both its ends by relaxations in short steps, and gave the vibrations, by differences of its forces. Its basis is def2-SVP on H to F, and def2-TZVP on heavier atoms without the main groups' f functions, with diffuse functions on N, chalcogens and halogens. Every structure, vibration and energy here is from DFT or beyond. ", "energies": "Final energies are single points by PySCF, in the def2-TZVPD basis with density fitting, in SMD's continuum of water at 25 °C, with SMD18's radii for Br and I and at least 2 Å for each metal. Elements past Kr have def2's scalar-relativistic core potentials, and there is no other relativity, no spin–orbit coupling and no counterpoise correction. The second continuum is C-PCM, with 1.2 times the van der Waals radii (1.32 Å for H, and at least 2.4 Å for metals) and no surface tensions. The values in a vacuum are on the same structures. There most ions with two or more negative charges don't bind their last electrons, which only the basis holds in. CCSD(T) is a composite estimate of its basis limit in a vacuum, with ωB97M-V's solvation energy added: Hartree–Fock in quadruple zeta, MP2's correlation extrapolated from triple and quadruple zeta (both by PySCF), and Psi4's DLPNO-CCSD(T) less its local MP2 in triple zeta, with its normal cut-offs, but for a tight one on pairs and looser ones on triples. The bases are jun-cc-pV(n+d)Z for H, B to F and Al to Cl, cc-pwCVnZ for the d block, and aug-cc-pwCVnZ less its highest diffuse shell for the heavier p block, with core potentials from Cu on. The d block's outer cores and the heavier p block's d shells are correlated, and other cores are frozen. On 14 small reactions of ours, the local approximation was 0.014 eV (0.6% of their mean size) from canonical CCSD(T) on average, and at most 0.04 eV (3%), and bound every complex a little too weakly.", "charges_and_bond_orders": "Charges, Wiberg's bond orders (both in intrinsic atomic orbitals) and frontier levels are ωB97M-V's in SMD. Atoms are numbered by their lines in that point's own structure, and angles are in degrees.", "free_energies": "A free energy adds to each method's energy the zero-point and thermal terms of a rigid rotor and harmonic oscillator, with Grimme's free-rotor entropy for soft modes, at 1 mol/L. Each state is the lowest arrangement that was found for it, with no symmetry number or entropy of conformers, so values are for one bond. Changes of conformer and of hydrogen bonds, the moves of protons away from an intermediate's centre or within the reactants' and products' complexes, and a metal's uptake of water are all taken to be fast.", "barriers_and_rates": "The barrier is the largest rise in free energy along the path, from the separate reactants, their complex, or any intermediate that is reached before that rise's top. B3LYP-D4, with estimated thermal terms, judges which minima off the path are so reached. But where such a minimum seemed deep enough to raise the barrier, and its way in lay within about 30 kJ/mol of that top, ωB97M-V at 25 °C settles it for all methods. Every method's barrier is along the path that is lowest by ωB97M-V, which needn't be its own lowest. Rates are Eyring's, with no tunnelling or recrossing. The continuum is that of pure water at 25 °C at every temperature, which is a rough stand-in for a hot or concentrated bath, and its own entropy is counted in the energy. Bringing molecules together costs a gas's entropy here, so a barrier from the separate reactants probably grows too fast with temperature, by roughly 15 kJ/mol in 100 K, and these rates give no reliable activation energy."}, "known_errors": "These calculations missed their check against measurements, in every method. On 31 measured rates of molecules in water, ωB97M-V's barriers are 13 kJ/mol (17%) off on average, which is over a hundredfold in rate. It orders 49 of 53 clearly different pairs of molecules' rates rightly, but its differences are about as far off as the measured ones are large. Against 19 etch rates of Si, Ge and their compounds, each taken as one site's barrier, it's 27 kJ/mol (30%) off, and orders only 16 of 21 clear pairs rightly, so it doesn't predict selectivities. Its 22 activation energies are 30 kJ/mol (51%) too low on average. No molecule tested an oxidation, fluoride's attack on Si, or any bond of Si or Ge but Si–O, and nothing tested HfO₂, ZrO₂, a low-k film or any III–V compound but AlN. For metals, ωB97M-V's barriers are 15 kJ/mol (29%) too low on average for eight exchanges on dissolved Al and Ga. Against nine etch rates of metals' oxides they are 44 (54%) too low, and order only 8 of 14 clear pairs rightly. Water's own path also runs in such a bath, so a barrier above water's doesn't mean that this etchant slows the step. In our own tests, three new searches in place of the one, with an earlier and less thorough way of following them up, moved 102 barriers by 4 kJ/mol (6%) on average, 13 of them by over 10, and by at most 26. Converging and vibrating the structures again in a triple-zeta basis on every atom moved 21 smaller cases' barriers by 1.2 kJ/mol (1.4%) on average, and by at most 4. The forces leave out the grid's response. Adding it, on a finer grid, moved 34 structures' free energies by 0.3 kJ/mol on average (0.4% of a typical barrier), and by at most 3.", "separate_reactants": {"about": "The zero of every level is the cluster alone at 1 mol/L, and the etchant together with its waters at 1 mol/L, each in the continuum. Its metal has taken up no more water there, so the other levels include any that it then binds.", "cluster": {"centre": "Y6", "centre's_charge": 1.64, "centre's_neighbours": [{"atoms": "Y6–O5", "group": "O(Si), which leaves", "length_ang": 2.156, "bond_order": 0.63, "charge": -1.03, "hydrogen_bonds_accepted": 0}, {"atoms": "Y6–O7", "group": "OH", "length_ang": 2.164, "bond_order": 0.64, "charge": -0.92, "hydrogen_bonds_accepted": 1, "angle_from_the_leaving_atom": 92}, {"atoms": "Y6–O8", "group": "OH", "length_ang": 2.121, "bond_order": 0.77, "charge": -0.94, "hydrogen_bonds_accepted": 0, "angle_from_the_leaving_atom": 112}, {"atoms": "Y6–O9", "group": "OH₂", "length_ang": 2.366, "bond_order": 0.33, "charge": -0.7, "hydrogen_bonds_accepted": 0, "angle_from_the_leaving_atom": 115}], "highest_filled_eV": -10.566, "lowest_empty_eV": 0.45}, "etchant_with_its_waters": {"molecules": "OH⁻ + 3 H₂O", "highest_filled_eV": -9.85}}, "mechanism": "hydrolysis, in which the metal's uptake of water isn't counted as a step of its own", "lowest_path_found": [{"point": "the reactants' complex", "molecules": "SiYH₁₀O₉⁻ + 2 H₂O", "free_energy_at_25_C_kJ_per_mol": {"ωB97M-V": -59.6, "PBE0-D3(BJ)": -47.4, "r²SCAN-D4": -60.5, "LC-ωPBE-D3(BJ)": -49.4, "ωB97M-V in C-PCM": -108.1}, "energy_without_thermal_terms_by_ωB97M-V_kJ_per_mol": -143.3, "centre": "Y6", "centre's_charge": 1.32, "centre's_neighbours": [{"atoms": "Y6–O5", "group": "O(Si), which leaves", "length_ang": 2.361, "bond_order": 0.35, "charge": -1.01, "hydrogen_bonds_accepted": 2}, {"atoms": "Y6–O7", "group": "OH", "length_ang": 2.137, "bond_order": 0.8, "charge": -0.91, "hydrogen_bonds_accepted": 0, "angle_from_the_leaving_atom": 177}, {"atoms": "Y6–O8", "group": "OH", "length_ang": 2.234, "bond_order": 0.55, "charge": -0.93, "hydrogen_bonds_accepted": 1, "angle_from_the_leaving_atom": 83}, {"atoms": "Y6–O9", "group": "OH", "length_ang": 2.232, "bond_order": 0.56, "charge": -0.92, "hydrogen_bonds_accepted": 1, "angle_from_the_leaving_atom": 82}, {"atoms": "Y6–O12", "group": "OH₂", "length_ang": 2.447, "bond_order": 0.28, "charge": -0.73, "hydrogen_bonds_accepted": 0, "angle_from_the_leaving_atom": 85}, {"atoms": "Y6–O13", "group": "OH₂", "length_ang": 2.461, "bond_order": 0.27, "charge": -0.74, "hydrogen_bonds_accepted": 0, "angle_from_the_leaving_atom": 87}]}, {"point": "saddle 1", "what": "Between the two ends of its descents, Y6–O5 breaks.", "unstable_mode_per_cm": "85i", "that_mode_mostly_changes": ["O5–Y6"], "free_energy_at_25_C_kJ_per_mol": {"ωB97M-V": -22.4, "PBE0-D3(BJ)": -22.9, "r²SCAN-D4": -32.9, "LC-ωPBE-D3(BJ)": -16.4, "ωB97M-V in C-PCM": -64.5}, "energy_without_thermal_terms_by_ωB97M-V_kJ_per_mol": -106.7, "centre": "Y6", "centre's_charge": 1.47, "centre's_neighbours": [{"atoms": "Y6–O5", "group": "O(Si), which leaves", "length_ang": 3.19, "bond_order": 0.08, "charge": -1.05, "hydrogen_bonds_accepted": 2}, {"atoms": "Y6–O7", "group": "OH", "length_ang": 2.139, "bond_order": 0.76, "charge": -0.93, "hydrogen_bonds_accepted": 0, "angle_from_the_leaving_atom": 162}, {"atoms": "Y6–O8", "group": "OH", "length_ang": 2.209, "bond_order": 0.57, "charge": -0.92, "hydrogen_bonds_accepted": 1, "angle_from_the_leaving_atom": 79}, {"atoms": "Y6–O9", "group": "OH", "length_ang": 2.207, "bond_order": 0.57, "charge": -0.91, "hydrogen_bonds_accepted": 1, "angle_from_the_leaving_atom": 89}, {"atoms": "Y6–O12", "group": "OH₂", "length_ang": 2.411, "bond_order": 0.3, "charge": -0.74, "hydrogen_bonds_accepted": 0, "angle_from_the_leaving_atom": 77}, {"atoms": "Y6–O13", "group": "OH₂", "length_ang": 2.401, "bond_order": 0.3, "charge": -0.77, "hydrogen_bonds_accepted": 0, "angle_from_the_leaving_atom": 51}]}, {"point": "the products' complex", "molecules": "YH₈O₆⁻ + SiH₄O₄ + H₂O", "free_energy_at_25_C_kJ_per_mol": {"ωB97M-V": -51.5, "PBE0-D3(BJ)": -42.7, "r²SCAN-D4": -56.4, "LC-ωPBE-D3(BJ)": -42.6, "ωB97M-V in C-PCM": -100.2}, "energy_without_thermal_terms_by_ωB97M-V_kJ_per_mol": -119.6, "centre": "Y6", "centre's_charge": 1.35, "centre's_neighbours": [{"atoms": "Y6–O5", "group": "OH(Si), which leaves", "length_ang": 4.116, "bond_order": 0, "charge": -0.98, "hydrogen_bonds_accepted": 0}, {"atoms": "Y6–O7", "group": "OH", "length_ang": 2.181, "bond_order": 0.7, "charge": -0.96, "hydrogen_bonds_accepted": 0}, {"atoms": "Y6–O8", "group": "OH", "length_ang": 2.231, "bond_order": 0.56, "charge": -0.9, "hydrogen_bonds_accepted": 1}, {"atoms": "Y6–O9", "group": "OH", "length_ang": 2.225, "bond_order": 0.56, "charge": -0.9, "hydrogen_bonds_accepted": 1}, {"atoms": "Y6–O10", "group": "OH₂", "length_ang": 2.463, "bond_order": 0.27, "charge": -0.7, "hydrogen_bonds_accepted": 0}, {"atoms": "Y6–O12", "group": "OH₂", "length_ang": 2.479, "bond_order": 0.26, "charge": -0.74, "hydrogen_bonds_accepted": 0}, {"atoms": "Y6–O13", "group": "OH", "length_ang": 2.297, "bond_order": 0.42, "charge": -0.87, "hydrogen_bonds_accepted": 2}], "imaginary_modes_counted_as_real_per_cm": ["32i"]}], "barrier": {"at_25_C_kJ_per_mol": {"ωB97M-V": 37.2, "PBE0-D3(BJ)": 24.5, "r²SCAN-D4": 27.6, "LC-ωPBE-D3(BJ)": 32.9, "ωB97M-V in C-PCM": 43.6}, "range_over_the_methods_kJ_per_mol": 19.1, "that_range_as_percent_of_ωB97M-V's_barrier": 51, "by_ωB97M-V_it_runs": "from the reactants' complex to saddle 1", "its_parts_by_ωB97M-V_kJ_per_mol": {"energy_in_a_vacuum": 25.7, "the_continuum": 10.8, "zero_point_energy": -2.1, "thermal_enthalpy": -4.1, "minus_T_times_entropy": 6.8}, "the_same_rise_by_the_structures'_B3LYP-D4_kJ_per_mol": 25.3}, "rates": [{"celsius": 25, "barrier_by_ωB97M-V_kJ_per_mol": 37.2, "log10_of_the_rate_per_second_with_1_mol_per_L_of_etchant": {"ωB97M-V": 6.3, "PBE0-D3(BJ)": 8.5, "r²SCAN-D4": 8.0, "LC-ωPBE-D3(BJ)": 7.0, "ωB97M-V in C-PCM": 5.2}}, {"celsius": 80, "barrier_by_ωB97M-V_kJ_per_mol": 38.6, "log10_of_the_rate_per_second_with_1_mol_per_L_of_etchant": {"ωB97M-V": 7.2, "PBE0-D3(BJ)": 9.0, "r²SCAN-D4": 8.6, "LC-ωPBE-D3(BJ)": 7.8, "ωB97M-V in C-PCM": 6.2}}], "net_reaction": {"about": "That bond's reaction with the neutral reagent, between separate molecules in the continuum with no explicit water, each at 1 mol/L but for water, which is pure. Against eight measured equilibria, ωB97M-V's net reactions are 28 kJ/mol (109%) too favourable for the four in which HF replaces a borate's OH, and 6 (47%) off on average for the rest.", "smiles": "O + O[Si](O)(O)[O][Y]([OH])([OH])<-[OH2] >> O[Si](O)(O)O + [OH][Y]([OH])([OH])<-[OH2]", "free_energy_at_25_C_kJ_per_mol": {"ωB97M-V": 25.5, "PBE0-D3(BJ)": 27.6, "r²SCAN-D4": 26.9, "LC-ωPBE-D3(BJ)": 27.3, "CCSD(T)": 27.6, "ωB97M-V in C-PCM": 20.3}, "energy_without_thermal_terms_by_ωB97M-V_kJ_per_mol": 57.0}, "starts_in_the_search": 11157, "series": ["M(OH)₂(H₂O)–OSi(OH)₃, in which what changes is the element M", "Y(OH)₂(H₂O)–OSi(OH)₃ with each etchant"], "structures_ang": {"the separate cluster": ["O -0.874 2.195 -2.279", "Si -0.771 1.731 -0.690", "O -1.971 2.596 0.047", "O 0.621 2.290 -0.016", "O -0.886 0.142 -0.515", "Y 0.394 -1.366 0.345", "O 1.847 0.118 0.954", "O 1.223 -2.651 -1.124", "O -0.563 -2.593 2.127", "H -0.353 1.686 -2.916", "H -2.862 2.522 -0.324", "H 1.253 -2.605 -2.089", "H 2.797 0.045 0.791", "H 1.184 1.559 0.376", "H -0.768 -2.172 2.978", "H -0.272 -3.496 2.335"], "the reactants' complex": ["O -0.387 -0.866 2.897", "Si -0.073 0.594 2.206", "O 1.014 1.289 3.239", "O -1.408 1.563 2.168", "O 0.458 0.374 0.698", "Y -0.930 -0.703 -0.880", "O -2.106 -1.679 -2.374", "O -2.442 0.747 -0.105", "O -1.065 -2.222 0.750", "O 2.779 -0.805 0.228", "O 1.329 2.411 -0.751", "O 1.139 -1.726 -1.691", "O -0.178 1.006 -2.484", "H -0.683 -1.512 2.177", "H 1.215 2.226 3.100", "H -1.935 1.351 1.330", "H -2.630 -2.125 -3.045", "H -3.389 0.564 -0.168", "H -1.767 -2.885 0.771", "H 1.934 -0.348 0.515", "H 1.054 1.675 -0.127", "H 2.284 2.300 -0.872", "H 2.956 -1.471 0.909", "H 1.877 -1.475 -1.072", "H 1.434 -1.465 -2.577", "H -0.889 1.548 -2.857", "H 0.411 1.635 -1.987"], "saddle 1": ["O 1.055 3.077 2.243", "Si 0.563 1.600 1.653", "O -0.973 1.500 2.232", "O 1.559 0.505 2.398", "O 0.626 1.449 0.064", "Y -1.473 -0.661 -1.084", "O -2.988 -1.561 -2.296", "O -2.563 0.109 0.677", "O -0.422 -2.260 0.014", "O 1.941 -1.800 0.969", "O 2.427 -0.021 -1.124", "O 0.393 -0.850 -2.599", "O -1.184 1.656 -1.644", "H 1.994 3.284 2.140", "H -1.611 0.963 1.658", "H 1.708 -0.351 1.926", "H -3.931 -1.662 -2.109", "H -3.043 -0.529 1.224", "H -0.933 -2.775 0.654", "H 1.014 -2.042 0.617", "H 2.504 -0.753 -0.477", "H 1.793 0.610 -0.654", "H 2.306 -2.602 1.369", "H 1.235 -0.564 -2.128", "H 0.351 -0.323 -3.411", "H -1.911 2.239 -1.376", "H -0.435 1.765 -0.935"], "the products' complex": ["O 2.771 2.416 3.037", "Si 1.661 1.605 2.129", "O 0.184 2.253 2.395", "O 1.761 0.062 2.654", "O 2.077 1.736 0.550", "Y -1.188 -0.675 -0.137", "O -2.955 -1.918 0.163", "O -1.743 0.969 1.265", "O 0.306 -1.547 1.263", "O -2.447 0.115 -2.100", "O 1.798 -0.958 -2.476", "O -0.335 -2.410 -1.689", "O 0.340 0.740 -1.106", "H 2.840 3.374 2.912", "H -0.609 1.765 1.963", "H 1.208 -0.616 2.119", "H -3.797 -2.102 -0.270", "H -2.474 0.831 1.883", "H 0.789 -2.348 1.018", "H -3.157 -0.449 -2.445", "H 1.307 -0.239 -1.959", "H 2.598 -1.145 -1.963", "H -1.947 0.408 -2.879", "H 0.496 -2.035 -2.084", "H -0.903 -2.647 -2.437", "H 0.018 1.443 -1.687", "H 1.401 1.372 -0.121"]}, "run_times": ["search by a learned potential (OrbMol-v2) plus a model of solvation (27 atoms): 881 s on 32 vCPUs (AMD EPYC).", "convergence of saddles, with the descents to their ends, by B3LYP-D4 in C-PCM water, in PySCF (27 atoms): 726 s on 16 vCPUs (AMD EPYC).", "relaxation of the lowest candidates by B3LYP-D4 in C-PCM water, in PySCF, 3 runs (27 atoms): 341 to 562 s each on 16 vCPUs (AMD EPYC).", "search by a learned potential (OrbMol-v2) plus a model of solvation, 5 runs (11 to 27 atoms): 147 to 623 s each on 16 vCPUs (AMD EPYC).", "vibrations by B3LYP-D4 in C-PCM water, in PySCF, 3 runs (27 atoms): 543 to 736 s each on 32 vCPUs (AMD EPYC).", "def2-TZVPD single points in PySCF, in four functionals in SMD water, and in ωB97M-V also in C-PCM and a vacuum, 4 runs (27 atoms): 806 to 950 s each on 8 vCPUs (AMD EPYC, Intel Xeon).", "relaxation of the lowest candidates by B3LYP-D4 in C-PCM water, in PySCF (16 atoms): 356 s on 8 vCPUs (AMD EPYC).", "vibrations by B3LYP-D4 in C-PCM water, in PySCF (16 atoms): 320 s on 16 vCPUs (AMD EPYC).", "relaxation of the lowest candidates by B3LYP-D4 in C-PCM water, in PySCF, 4 runs (3 to 11 atoms): 17 to 149 s each on 4 vCPUs (AMD EPYC).", "vibrations by B3LYP-D4 in C-PCM water, in PySCF, 4 runs (3 to 11 atoms): 7 to 194 s each on 4 vCPUs (AMD EPYC).", "search by a learned potential (OrbMol-v2) plus a model of solvation, 3 runs (3 to 10 atoms): 10 to 288 s each on 4 vCPUs (AMD EPYC).", "def2-TZVPD single points in PySCF, in four functionals in SMD water, and in ωB97M-V also in C-PCM and a vacuum, 5 runs (3 to 16 atoms): 18 to 508 s each on 4 vCPUs (AMD EPYC, Intel Xeon)."]}